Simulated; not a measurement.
{"step": "HCOOH* → COOH* + H*", "covered_by": "Cl*, 6 in the cell, or 5.6 a nm²", "face": "Rh(211)", "about": "Part of a network of reactions for the thermal atomic layer deposition of Rh on itself. The slab was cut from the crystal at rev-vdW-DF2's lattice (a = 3.811 Å), and is 8.4 Å thick, with its lowest 50% of atoms held. It has (111) terraces three atoms wide, between (100) steps. In rev-vdW-DF2's tests of this slab with Cl, CO and an adatom, a finer k-mesh than the energies' moved an energy of adsorption by up to 0.02 eV (1.3%), a wider cell (where the site was the same) by 0.006 eV (0.4%), and more held layers by 0.03 eV (1.7%), where the percentages are of those energies' mean size. The clean slab has no moment in rev-vdW-DF2, but r²SCAN+rVV10 has a magnetic state that is 2 meV an atom lower, which isn't used.", "method": "Plane-wave PAW DFT in our DFT code. rev-vdW-DF2 made the structures and vibrations, from starts that learned potentials proposed, and r²SCAN+rVV10, optB88-vdW and RPBE are single points on those structures. optB88-vdW is close kin to rev-vdW-DF2, so their agreement shows little. RPBE has no dispersion, so it binds large fragments too weakly, to the slab and to each other. A star marks what is adsorbed. Energies are electronic, with no zero-point energy unless they say so. PET-MAD ran with D3 dispersion. The slab is Rh72, with its lowest 36 atoms held, in a cell of 1.07 nm² by 25 Å, with a dipole correction. Its k-mesh is 2×2 shifted for structures and 3×3 for energies, which are extrapolated from a Gaussian smearing of 0.2 eV. Each energy had a search for lower electronic states. rev-vdW-DF2's also tested for a magnet, and the other methods have spin only where it found one. In a bond or a structure the slab's atoms are marked (s) and the layer's (l), and z is from the slab's highest atom under the layer alone. Atoms count as bonded within 1.22 times the sum of their covalent radii plus 0.1 Å, and hollows of different stacking aren't told apart. Wavenumbers are with the slab held still, so by the reduced mass the stretch of a bond to one of its atoms is too low, by up to about half where that atom is much the lighter. The layer is held still too, so the stretch of a heavy atom's bond to one of its light atoms can be several times too low. The layer's copies are spectators, and whatever the equation names is added to them. Every structure has that same count, which stay whole on the slab but are arranged anew, and its energy is taken against the layer alone, as its own search arranged it, which needn't be the lowest way. What is added can squeeze the spectators into the rest of a small cell, which can cost more than on a wide face at this coverage. Only a metal atom that is added, bare or in a complex, may bond to spectators, and not if one of its ligands is their like. Any other bond to one counts as another species, and so as another step. Whether such a layer would form, or last at a process's temperature, isn't tested here. Each reactant and product is at its lowest found, in a cell of its own with the whole layer.", "the_layer_alone_in_rev-vdW-DF2": {"copies_by_their_bonds": {"Cl to 3 Rh": 3, "Cl to 2 Rh": 3}}, "search": "The learned potential PET-MAD began 18 scans and 40 guesses with the bonds half made, tried tops in 80 further arrangements of the spectators, and refined the lowest. DFT tried 3 of its lowest paths, and a lower one may exist. Moves between sites, of the spectators too, are taken to be faster than the step.", "known_errors": ["Against 15 barriers of small molecules on Ru, Rh, Ir and NiAl, derived from measurements (three are those of functionals that match molecular beams, one of them RPBE), the mean absolute error was 0.41 eV (46% of the mean size) in rev-vdW-DF2, 0.50 (55%) in r²SCAN+rVV10, 0.35 (39%) in optB88-vdW and 0.16 (18%) in RPBE. On average rev-vdW-DF2 put the 7 from the gas 0.56 eV (77%) too low, the 5 splittings on the surface 0.29 eV (31%) too low and the 3 recombinations 0.28 eV (22%) too high. In rev-vdW-DF2, 29 differences between them of over 0.2 eV (0.87 on average) were 58% off, and 86% had the right sign. So rev-vdW-DF2 missed our pass mark (0.2 eV and 25%, with differences under 50% off and 85% right in sign). RPBE met it. Trends between faces are barely tested. No measured case had a halogen, a precursor or a large ligand, or was on Mo or a silicide.", "That check is of clean faces. Among spectators only two values were checked, water's binding among O on Ru and CO's barrier to burning among O on Rh (with 0.44 of a layer, against the measured 0.5), and the mean absolute error was 0.18 eV (20% of the mean size) in rev-vdW-DF2, 0.33 (37%) in r²SCAN+rVV10, 0.18 (21%) in optB88-vdW and 0.27 (30%) in RPBE. These are too few for a pass.", "A lower arrangement may exist. A fragment that is no step's reactant has seldom had such a start.", "Of 161 random states and tops on covered faces, a search twice as long from another seed found one lower by over 0.1 eV for 29 (18%), by 1.12 eV at most, and only a higher one for 25. It found one for 1 of the 2 that had none.", "In 14 random cases with no spin in the narrower cells, VASP's r²SCAN+rVV10 gave the saddles' heights over their two ends within 0.008 eV of this program's on average (1.0% of their mean size), and 0.04 eV at worst."], "outcome": "The top is a saddle that was converged on DFT's forces, with a negative curvature along its mode. DFT relaxations from its two sides gave the structures before and after it. Those could stop at 0.05 eV/Å, so either may be a shelf and no true minimum.", "top_above_the_reactants_eV": {"covered": {"rev-vdW-DF2": 0.6, "r²SCAN+rVV10": 0.56, "optB88-vdW": 0.69, "RPBE": 0.79, "range": "0.23 eV, 35% of their mean size (0.13 eV without RPBE)"}, "clean": {"rev-vdW-DF2": 0.16, "r²SCAN+rVV10": 0.08, "optB88-vdW": 0.23, "RPBE": 0.25}}, "top_above_the_free_molecule_eV": {"covered": {"rev-vdW-DF2": 0.03, "r²SCAN+rVV10": -0.19, "optB88-vdW": 0.04, "RPBE": 0.98, "range": "1.17 eV, 377% of their mean size (0.23 eV without RPBE)", "signs": "differ"}, "clean": {"rev-vdW-DF2": -0.84, "r²SCAN+rVV10": -1.11, "optB88-vdW": -0.8, "RPBE": -0.13}}, "top_above_the_products_eV": {"covered": {"rev-vdW-DF2": 0.69, "r²SCAN+rVV10": 0.8, "optB88-vdW": 0.69, "RPBE": 0.57, "range": "0.23 eV, 33% of their mean size (0.11 eV without RPBE)"}, "clean": {"rev-vdW-DF2": 0.72, "r²SCAN+rVV10": 0.77, "optB88-vdW": 0.74, "RPBE": 0.74}}, "reaction_energy_eV": {"covered": {"rev-vdW-DF2": -0.09, "r²SCAN+rVV10": -0.24, "optB88-vdW": 0.0, "RPBE": 0.23, "range": "0.47 eV, 336% of their mean size (0.24 eV without RPBE)", "signs": "differ, but only by RPBE's"}, "clean": {"rev-vdW-DF2": -0.56, "r²SCAN+rVV10": -0.69, "optB88-vdW": -0.51, "RPBE": -0.49}}, "rise_of_the_top_from_the_clean_face_eV": {"rev-vdW-DF2": 0.87, "r²SCAN+rVV10": 0.92, "optB88-vdW": 0.84, "RPBE": 1.11, "range": "0.27 eV, 29% of their mean size (0.08 eV without RPBE)", "signs": "agree"}, "rates": {"about": "By transition-state theory, at kT/h over the highest in free energy of the top and the two sides, with no tunnelling, diffusion or count of equivalent paths. Where two fragments meet, a constant is per site, and is to be multiplied by both coverages. The adsorbate's atoms vibrate harmonically on a rigid slab, with imaginary modes and those under 50 cm⁻¹ raised to that, which understates the entropy of what is loosely bound. They leave out the layer's own vibrations and the entropy of its arrangements.", "°C": [200, 300, 400], "forward": {"rev-vdW-DF2_zero_point_change_to_the_top_eV": -0.08, "rev-vdW-DF2_prefactor_over_the_top_at_300_°C_per_s": "8.9e+11", "log10_rate_constant_per_s": {"rev-vdW-DF2": [6.5, 7.4, 8.1], "r²SCAN+rVV10": [6.9, 7.8, 8.4], "optB88-vdW": [5.5, 6.6, 7.4], "RPBE": [4.4, 5.7, 6.7], "range": [2.5, 2.1, 1.7], "range_without_RPBE": [1.4, 1.2, 1.0]}}, "backward": {"rev-vdW-DF2_zero_point_change_to_the_top_eV": 0.03, "rev-vdW-DF2_prefactor_over_the_top_at_300_°C_per_s": "4.4e+12", "log10_rate_constant_per_s": {"rev-vdW-DF2": [5.0, 6.3, 7.2], "r²SCAN+rVV10": [3.8, 5.4, 6.4], "optB88-vdW": [5.0, 6.3, 7.2], "RPBE": [6.3, 7.4, 8.2], "range": [2.5, 2.0, 1.8], "range_without_RPBE": [1.2, 0.9, 0.8]}}, "from_the_gas": {"about": "Of an ideal gas that is trapped at every collision, and then either leaves or takes this step, on 15 sites a nm². It assumes a free way to where the path begins, which may be a ready hole in the layer, so the real chance may be orders of magnitude lower.", "collisions_per_site_and_s_at_10_Pa": [12000.0, 11000.0, 10000.0], "log10_chance_per_collision_if_the_way_in_is_free": {"rev-vdW-DF2": [-4.6, -4.6, -4.5], "r²SCAN+rVV10": [-2.2, -2.6, -2.8], "optB88-vdW": [-4.7, -4.6, -4.5], "RPBE": [-14.7, -12.9, -11.6], "range": [12.5, 10.3, 8.8], "range_without_RPBE": [2.5, 2.0, 1.7]}}}, "in_rev-vdW-DF2": {"apart": {"HCOOH*": "O to 1 Rh", "H*": "H to 2 Rh", "COOH*": "O to 1 Rh; C to 1 Rh"}, "along_the_path": {"before": {"eV_against_the_top_on_the_structures_mesh": -0.05, "parting_C2–H3_Å": 1.11, "bonded": "O to 1 Rh"}, "top": {"eV_against_the_top_on_the_structures_mesh": 0.0, "parting_C2–H3_Å": 1.19, "bonded": "O to 1 Rh; C to 1 Rh; H to 1 Rh"}, "after": {"eV_against_the_top_on_the_structures_mesh": -0.7, "parting_C2–H3_Å": 2.31, "bonded": "O to 1 Rh; C to 1 Rh; H to 2 Rh"}}, "at_the_top": {"bonds_to_the_slab_Å": {"O1–Rh(s)": [2.1], "C2–Rh(s)": [2.2], "H3–Rh(s)": [1.91]}, "own_bonds_Å": {"O1–C2": 1.26, "C2–H3": 1.19, "C2–O4": 1.32, "O4–H5": 1.01}, "bader_charge_e": -0.08, "bader_charges_e": {"O1": -1.04, "C2": 1.37, "H3": 0.08, "O4": -1.07, "H5": 0.59}, "work_function_eV": {"the_layer_alone": 5.68, "with_it": 5.72}, "wavenumbers_cm-1": "77i 90 117 183 237 278 665 745 902 1098 1181 1288 1500 1985 3041", "to_the_nearest_spectators_Å": ["H5–Cl(l) 2.08", "C2–Cl(l) 3.31", "O1–Cl(l) 3.61"], "structure_Å": "O1 0.00 0.00 1.83; C2 -0.85 0.93 1.82; H3 -0.82 1.76 0.97; O4 -1.44 1.28 2.95; H5 -2.14 1.98 2.76; Rh(s) -0.02 -0.97 -0.03; Rh(s) -2.14 0.74 0.04; Cl(l) -3.76 3.12 2.13; Cl(l) -3.49 -0.98 1.25; Cl(l) 2.66 2.37 1.23"}}, "notes": ["In RPBE the reactant lies above the free molecule at this structure, so barriers and rates from that state mean little there."], "doubts": ["The barrier to getting through the layer from the gas has no estimate here, and may be what limits this step."], "run_times": ["a search for a fragment's layers with the learned potential PET-MAD (90 atoms): 3,252 s on 16 vCPUs (AMD EPYC).", "anneals by molecular dynamics, and relaxations with a learned potential, and not DFT (78 atoms): 102 s on one shared H100.", "relaxations with a learned potential, and not DFT (78 atoms): 1 s on one shared H100.", "rev-vdW-DF2 relaxation of a slab in our DFT code, 4 runs (78 atoms): 85 to 139 s each on 16 vCPUs (AMD EPYC).", "rev-vdW-DF2 single point on a slab in our DFT code, with a search for lower electronic states, 3 runs (78 to 83 atoms): 26 to 487 s each on 16 vCPUs (AMD EPYC).", "a search for a fragment's poses with the learned potential PET-MAD (77 atoms): 394 s on 16 vCPUs (AMD EPYC).", "a search for a step's saddles with the learned potential PET-MAD, 2 runs (77 to 83 atoms): 823 to 1,242 s each on 16 vCPUs (AMD EPYC, Intel Xeon).", "a search for a fragment's poses among spectators with the learned potential PET-MAD (83 atoms): 452 s on 16 vCPUs (Intel Xeon).", "rev-vdW-DF2 search for a saddle and its ends in our DFT code, with the learned potential PET-MAD choosing the steps (83 atoms): 1,760 s on 16 vCPUs (Intel Xeon).", "r²SCAN+rVV10 single point on a slab in our DFT code, with a search for lower electronic states, 2 runs (78 to 83 atoms): 249 to 326 s each on 16 vCPUs (AMD EPYC, Intel Xeon).", "optB88-vdW single point on a slab in our DFT code, with a search for lower electronic states, 2 runs (78 to 83 atoms): 74 to 175 s each on 16 vCPUs (AMD EPYC, Intel Xeon).", "RPBE single point on a slab in our DFT code, with a search for lower electronic states, 2 runs (78 to 83 atoms): 43 to 60 s each on 16 vCPUs (AMD EPYC).", "rev-vdW-DF2 force constants of an adsorbate by finite differences in our DFT code (83 atoms): 744 s on 16 vCPUs (Intel Xeon)."]}